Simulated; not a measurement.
{"formula": "GdBiCu2O2S2", "space_group": "P4mm", "property": "magnetic ground state among collinear orders", "method": {"name": "r²SCAN", "program": "dft", "known_error": "On compounds whose moments are Gd's in our tests, it told rightly whether a magnet has a net moment or is an antiferromagnet in 74 of 88, and gave a net moment to 14 of the 68 antiferromagnets. Its competing phases and elements may have used any of our builds. Put on one zero, their energies agreed within 0.13 meV per atom in nine of ten, but about one magnetic run in fifty ended in another state."}, "notes": ["The moments are spins alone, and a site's is that within a sphere whose radius is about 0.4 of its atom's shortest bond.", "The values with spin–orbit coupling rest on a further run, with no atom moved and the spins started along c. All the others leave it out.", "r²SCAN binds monovalent Cu in oxides too weakly against divalent Cu and the metal, by about 0.1 eV for each Cu atom in our test against measurement. So it makes Cu₂O unstable against CuO and Cu, though the real one is stable.", "With spin–orbit coupling a gap in r²SCAN is usually too narrow, so it needn't be nearer the real one than the gap without."], "caution": "Some of these results are doubtful; see the notes after them.", "values": {"magnetic_order": "antiferromagnetic", "kind_of_order_is_decided_in_this_method": true, "net_moment_μB_per_formula_unit": 0.0, "site_moments_μB": {"Gd": [6.85, -6.85]}, "with_spin_orbit": {"sizes_of_spin_moments_μB": {"Gd": 6.83}}, "without_it_on_the_same_k_points": {"sizes_of_spin_moments_μB": {"Gd": 6.85}}, "list_of_orders": [{"order": "the ground state's order (spins opposed in all of the Gd–Gd pairs at 3.84 Å and none at 8.52 Å)", "energy_meV_per_magnetic_atom": -2.2}, {"order": "spins opposed in all of the Gd–Gd pairs at 3.84 Å and all at 8.52 Å", "energy_meV_per_magnetic_atom": -2.2}, {"order": "spins opposed in half of the Gd–Gd pairs at 3.84 Å and all at 8.52 Å", "energy_meV_per_magnetic_atom": -1.2}, {"order": "spins opposed in half of the Gd–Gd pairs at 3.84 Å and none at 8.52 Å", "energy_meV_per_magnetic_atom": -1.2}, {"order": "parallel spins", "energy_meV_per_magnetic_atom": 0}]}, "structure": {"cell": {"a": 3.844, "c": 8.521}, "sites": [["Gd", "1a", 0, 0, 0], ["Bi", "1b", 0.5, 0.5, 0.2894], ["Cu", "2c", 0.5, 0, 0.6583], ["O", "2c", 0.5, 0, 0.1475], ["S", "1a", 0, 0, 0.4978], ["S", "1b", 0.5, 0.5, 0.8322]], "relaxed_in": "r²SCAN", "starting_structure": "a calculated one from the Open Quantum Materials Database"}, "ground_state": {"method": "r²SCAN", "program": "dft", "energy_above_hull_meV_per_atom": 4}, "notes_on_the_results": {"notes": ["By their coarse meshes of k-points, the list's energies can be several meV off.", "Spins are opposed in all of the Gd–Gd pairs at 3.84 Å and in none at 5.44 Å. The spins form alternating (110) layers, 2.7 Å apart.", "This is the lowest state found from six collinear starts. The list's distances and energies, per Gd, are from rougher runs with fewer k-points, on the structure relaxed from parallel spins. With the two compared states relaxed and with the full k-points, this state lies 2.2 meV per Gd below parallel spins. The list leaves out further states, from 0.0 up.", "At its size, the gap in r²SCAN is typically 20 to 40% too narrow, by our tests, and can be under half the real one."]}}